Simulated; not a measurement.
{"formula": "CuNpCl5", "space_group": "C2/c", "property": "magnetic ground state among collinear orders", "method": {"name": "r²SCAN+U+rVV10 (U = 3 eV on Cu)", "program": "dft", "known_error": "It can choose the wrong order, or give one to a crystal that really has none, and on three antiferromagnets of divalent Cu in our tests, r²SCAN with a U made the strongest coupling 1.3 to 1.9 times the measured one."}, "notes": ["The moments are spins alone, and a site's is that within a sphere whose radius is about 0.4 of its atom's shortest bond.", "The values with spin–orbit coupling rest on a further run, with no atom moved and the spins started along c. All the others leave it out. A small change in an actinide's spin doesn't show that the coupling matters little.", "A partly filled 5f shell has several states in r²SCAN, and a calculation can end in one that is up to 0.1 eV per atom above the lowest, with another gap and another ranking of the magnetic orders.", "The moments on neptunium are the spins alone, without the orbital moment, which opposes the spin and is usually as large or larger. The real moments on neptunium, and their order, may be quite different, or they may vanish.", "r²SCAN puts the filled 5f levels of neptunium too high and the empty ones too low, so the real gap may be much wider than r²SCAN's, as it was by 1.5 to 2 eV in our tests of three dioxides."], "caution": "Some of these results are doubtful; see the notes after them.", "values": {"magnetic_order": "ferromagnetic", "kind_of_order_is_decided_in_this_method": false, "net_moment_μB_per_formula_unit": 3.0, "magnetisation_T": 0.18, "site_moments_μB": {"Cu": -0.04, "Np": 2.88}, "with_spin_orbit": {"sizes_of_spin_moments_μB": {"Np": 2.74}, "net_spin_moment_μB_per_formula_unit": 2.88}, "without_it_on_the_same_k_points": {"sizes_of_spin_moments_μB": {"Np": 2.88}, "net_spin_moment_μB_per_formula_unit": 3.0}, "list_of_orders": [{"order": "parallel spins", "energy_meV_per_magnetic_atom": 0}, {"order": "spins opposed in none of the Np–Np pairs at 5.18 Å, half at 6.66 Å and half at 6.71 Å", "energy_meV_per_magnetic_atom": 0.0}, {"order": "spins opposed in none of the Np–Np pairs at 5.18 Å, all at 6.66 Å and all at 6.71 Å", "energy_meV_per_magnetic_atom": 0.3}, {"order": "spins opposed in half of the Np–Np pairs at 5.18 Å, half at 6.66 Å and none at 6.71 Å", "energy_meV_per_magnetic_atom": 0.5}, {"order": "spins opposed in all of the Np–Np pairs at 5.18 Å, all at 6.66 Å and none at 6.71 Å", "energy_meV_per_magnetic_atom": 1.2}]}, "structure": {"cell": {"a": 10.113, "b": 8.814, "c": 9.98, "beta": 117.99}, "sites": [["Cu", "4e", 0, 0.1451, 0.25], ["Np", "4c", 0.25, 0.25, 0], ["Cl", "4e", 0, 0.6671, 0.25], ["Cl", "8f", 0.1205, 0.312, 0.1624], ["Cl", "8f", 0.1665, 0.0311, 0.4699]], "relaxed_in": "r²SCAN+U+rVV10 (U = 3 eV on Cu)", "starting_structure": "a calculated one from the Alexandria database"}, "ground_state": {"method": "r²SCAN+U+rVV10", "program": "dft", "energy_above_hull_meV_per_atom": 48}, "notes_on_the_results": {"notes": ["By their coarse meshes of k-points, the list's energies can be several meV off.", "The magnetic order is undecided, since the lowest states are too close to rank with confidence. One of them has opposed spins and no net moment, and the values are for another. The pairs that Cl bridges at over 140° are Np–Cl–Np at 5.18 Å (148°).", "This is the lowest state found from 15 collinear starts. The list's distances and energies, per Np, are from rougher runs with fewer k-points, on the structure relaxed from parallel spins. With the full k-points, and relaxed only where that promised a gain, the best other state lies 0.1 meV per Np higher. The gap depends on the order: in r²SCAN+U+rVV10 and on the same k-points, another state, with opposed spins and no net moment, has a gap that is 0.12 eV wider. In the rougher runs, an opposed order at +1.3 meV per Np has a gap in r²SCAN+U+rVV10 that is 0.29 eV wider than parallel spins'. The list leaves out further states, from +0.9 up."]}}